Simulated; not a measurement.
{"formula": "LaCuOSe", "space_group": "P4/nmm", "property": "Raman spectrum", "method": {"name": "harmonic modes at Γ, from force constants, Born charges and Raman tensors by perturbation theory in r²SCAN, with Placzek's formula for a powder's areas at 532 nm and 300 K, off resonance", "program": "The DFT code, with our own scripts for the modes, their symmetries and their areas", "known_error": "In our tests on 40 insulators, half of 110 measured Raman lines were met within 1.4%, and nine in ten within 7%; the line of largest area was the one that is measured strongest in 8 of 10 crystals (whose spectra we took from memory), and no efficiency was set against a measured one."}, "notes": ["Strongest means of largest area. Widths aren't calculated, and a narrow line may stand taller.", "Only a few kinds of bond are examined in naming a mode's motion, so it may also stretch others.", "The remaining notes are on the crystal's structure and ground state.", "r²SCAN puts Cu's and Ag's filled d levels too high, so such a compound's gap is typically 0.6 to 1.1 eV too narrow, and can close."], "caution": "Some of these results are doubtful; see the notes after them.", "structure": {"origin_choice": 2, "cell": {"a": 4.057, "c": 8.815}, "sites": [["La", "2c", 0.25, 0.25, 0.3596], ["Cu", "2a", 0.75, 0.25, 0], ["O", "2b", 0.75, 0.25, 0.5], ["Se", "2c", 0.25, 0.25, 0.8331]], "relaxed_in": "r²SCAN", "starting_structure": "a measured one from the Crystallography Open Database"}, "values": {"lines_allowed_by_symmetry": 8, "strongest_line_cm-1": 96, "strongest_line_percent_of_area": 35, "strongest_line_efficiency_1e-9_per_cm_per_sr": 680, "total_efficiency_1e-9_per_cm_per_sr": 2000, "lines": [{"frequency_cm-1": 42, "symmetry": "Eg", "area_percent_of_strongest": null, "kinetic_energy_and_motion": "Cu 69%, Se 30%"}, {"frequency_cm-1": 96, "symmetry": "B1g", "area_percent_of_strongest": 100, "kinetic_energy_and_motion": "Cu 100%; stretches Cu–Se"}, {"frequency_cm-1": 118, "symmetry": "Eg", "area_percent_of_strongest": "<1", "kinetic_energy_and_motion": "La 95%"}, {"frequency_cm-1": 159, "symmetry": "Eg", "area_percent_of_strongest": 11, "kinetic_energy_and_motion": "Se 69%, Cu 27%; stretches Cu–Se"}, {"frequency_cm-1": 169, "symmetry": "A1g", "area_percent_of_strongest": 47, "kinetic_energy_and_motion": "Se 80%, La 20%"}, {"frequency_cm-1": 202, "symmetry": "A1g", "area_percent_of_strongest": 5, "kinetic_energy_and_motion": "La 80%, Se 20%"}, {"frequency_cm-1": 301, "symmetry": "B1g", "area_percent_of_strongest": 72, "kinetic_energy_and_motion": "O 100%; stretches La–O"}, {"frequency_cm-1": 436, "symmetry": "Eg", "area_percent_of_strongest": 54, "kinetic_energy_and_motion": "O 100%; stretches La–O"}], "optical_modes_by_where_symmetry_allows_them": {"Raman": "2A1g + 2B1g + 4Eg", "infrared": "3A2u + 3Eu"}, "mean_electronic_permittivity": 7.14}, "ground_state": {"method": "r²SCAN", "program": "dft", "energy_above_hull_meV_per_atom": 0, "magnetic_order": "none"}, "notes_on_the_results": {"notes": ["Its lines under 50 cm⁻¹ aren't counted among the strongest, in the shares or in the efficiencies. They lie close to the laser's own line, and their areas go nearly as the inverse square of an unsure frequency. As calculated, and in percent of the strongest line above 50 cm⁻¹, the area is 413 at 42 cm⁻¹.", "The line at 301 cm⁻¹ is 72% as strong as the strongest, so the calculation's error could make them change places.", "In the vibration at 96 cm⁻¹, with the largest move of an atom taken as 0.1 Å, the first-order changes of length include −0.06 to +0.06 Å for Cu–Se (2.51 Å long).", "With a least direct gap of only 1.84 eV in r²SCAN, the Raman strengths are rough, and in our test a gap of 1.2 eV gave ZnO the wrong strongest line. They grow fast as a gap narrows, so any error in the gap shows in them, and a laser of 2.33 eV that is near the real gap, or above it, gives other strengths, by resonance.", "A separate calculation of its harmonic spectrum, by frozen waves, found no imaginary mode at its own wavevectors."]}, "run_times": {"this_property": ["r²SCAN DFPT Γ-point phonons, permittivity and Born charges with their ground state (8 atoms, 100 k-points, further k-points of its own for the field's response): 32 s on 16 vCPUs (AMD EPYC).", "r²SCAN DFPT Raman tensors and χ⁽²⁾ with their ground state (8 atoms, 108 k-points, 500-point k-mesh for the density and further k-points of its own for the field's response): 81 s on 16 vCPUs (AMD EPYC).", "Together these used 30 vCPU-minutes."]}}